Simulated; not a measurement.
{"formula": "EuSnF7", "space_group": "P2_1", "property": "relaxed structure and formation energy", "method": {"name": "r²SCAN", "program": "dft", "known_error": "On oxides and halides in our tests, it missed measured formation enthalpies by 0.07 eV per atom and volumes by 1% on average. Its competing phases and elements may have used any of our builds. Put on one zero, their energies agreed within 0.13 meV per atom in nine of ten, but about one magnetic run in fifty ended in another state."}, "notes": ["The values with spin–orbit coupling rest on a further run, with no atom moved and the spins started along c. All the others leave it out.", "The hull is built from a list of measured and predicted phases of these elements, in the same method. Most of those were relaxed by a learned potential and then loosely by DFT, which in a few left the potential's cell as it was.", "A label such as F1 counts that element's sites, in the structure's order.", "A real form can lie above another if it is made at high pressure or temperature. DFT can also misrank two forms, as r²SCAN puts rutile above anatase, and hcp Co above bcc.", "r²SCAN puts Eu's filled 4f levels too high, which narrows the gap of a compound of divalent Eu or closes it, and its volume can be 5% too small. It also binds trivalent Eu too weakly, by about 0.6 eV for each Eu atom beyond its usual error, in our test against measurement.", "Beside the open 4f shell of trivalent Ce, Eu or Yb, the gap in r²SCAN usually opens at the 4f levels, and was 4 to 8 times too narrow in our tests on five oxides.", "With spin–orbit coupling a gap in r²SCAN is usually too narrow, so it needn't be nearer the real one than the gap without.", "r²SCAN can choose the wrong magnetic order, or give one to a crystal that really has none."], "caution": "Some of these results are doubtful; see the notes after them.", "values": {"formation_energy_eV_per_atom": -3.289, "energy_above_hull_meV_per_atom": 8, "cohesive_energy_eV_per_atom": 4.58, "band_gap_eV": 0.88, "gap_is_direct": true, "least_direct_gap_eV": 0.88, "density_g_per_cm3": 4.79, "volume_Å3_per_atom": 15.55, "magnetic_order": "ferromagnetic", "kind_of_order_is_decided_in_this_method": false, "net_moment_μB_per_formula_unit": 6.0, "formation_energy_with_spin_orbit_eV_per_atom": -3.295, "band_gap_with_spin_orbit_eV": 0.77, "dimensions_of_bonding": 3, "is_polar": true, "nearest_neighbours_Å": {"Sn–F": 1.96, "Eu–F": 2.21}, "neighbours": {"Eu": "8 F at 2.21 to 2.42 Å [EuF₈ triangular dodecahedron]", "Sn": "6 F (1 at 1.96, 3 at 1.97 and 2 at 1.98 Å) [SnF₆ octahedron, angles 87 to 94°]", "F1, F3, F4, F5, F6 and F7": "1 Sn at 1.96 to 1.98 Å and 1 Eu at 2.30 to 2.42 Å", "F2": "2 Eu at 2.21 and 2.25 Å (155° apart)"}, "lowest_mixture_of_other_formulas": [{"formula": "SnF4", "space_group": "I4/mmm", "share_of_atoms": 0.556, "formation_energy_eV_per_atom": -2.623, "structure_is_from": "the Materials Project"}, {"formula": "EuF3", "space_group": "P6_3cm", "share_of_atoms": 0.444, "formation_energy_eV_per_atom": -3.995, "structure_is_by_analogy": true}], "energy_above_that_mixture_meV_per_atom": -57}, "measured": ["Measured at 293 K: a = 6.056 Å, b = 5.628 Å, c = 8.175 Å and β = 103.09° (European Journal of Solid State and Inorganic Chemistry 29, 659, 1992; COD 4030437). The relaxed volume is 3.1% larger. In the measured cell, the relaxed fractional coordinates put the farthest atom 0.36 Å from its measured place.", "Measured: volume 15.08 Å³/atom (293 K, diffraction)."], "structure": {"cell": {"a": 6.092, "b": 5.708, "c": 8.239, "beta": 102.32}, "sites": [["Eu", "2a", 0.1575, 0, 0.1887], ["Sn", "2a", 0.3109, -0.0099, 0.7253], ["F", "2a", 0.0567, 0.2078, 0.7111], ["F", "2a", 0.0475, 0.3139, 0.0267], ["F", "2a", 0.1114, 0.7131, 0.7074], ["F", "2a", 0.2634, -0.0009, 0.4822], ["F", "2a", 0.3655, -0.0135, 0.9693], ["F", "2a", 0.4641, 0.7436, 0.2609], ["F", "2a", 0.4403, 0.2684, 0.2692]], "relaxed_in": "r²SCAN", "before_relaxation": {"source": "a measured one from the Crystallography Open Database", "space_group": "P2_1", "cell": {"a": 6.056, "b": 5.628, "c": 8.175, "beta": 103.09}, "sites": [["Eu", "2a", 0.1579, 0, 0.1881], ["Sn", "2a", 0.3132, 0.0007, 0.7264], ["F", "2a", 0.05, 0.2032, 0.7098], ["F", "2a", 0.0678, 0.3382, 0.0339], ["F", "2a", 0.1306, 0.7066, 0.7187], ["F", "2a", 0.2613, 0.009, 0.4842], ["F", "2a", 0.3661, 0.003, 0.9693], ["F", "2a", 0.4155, 0.7014, 0.2573], ["F", "2a", 0.4854, 0.2333, 0.2695]]}}, "notes_on_the_results": {"notes": ["DFT reaches this structure both by itself and after a learned potential has taken the relaxation's first steps. No distortion of lower symmetry was looked for, except any that an order of spins or orbitals brings, so the crystal may be unstable against one.", "Through its 8 F, Eu shares corners with 2 Eu and 6 Sn. Through its 6 F, Sn shares corners with 6 Eu.", "The formation energy is relative to distorted bcc Eu (antiferromagnetic in r²SCAN), grey Sn and F₂ molecules.", "The crystal lies 8 meV per atom above another structure of this formula, one from the Materials Project in space group P2_1/c. That structure has a formation energy of −3.297 eV per atom and 15.2 Å³ per atom, and is listed with 36 atoms in its primitive cell. On its own mesh of k-points, that structure's gap is 0.9 eV in r²SCAN (a full calculation may find another magnetic order, and a gap that differs by about 1 eV). The Materials Project or the COD lists a sample in that space group.", "The EuF₃ in the mixture lies 3 meV per atom below a measured form, which is in space group Pnma (COD 1532444).", "Its Eu has a moment of about 6 μB, which marks it as trivalent, or nearly so. The real trivalent ion has no moment in its ground state, since its orbital moment, which is left out here, cancels its spin. r²SCAN also puts its one empty majority-spin 4f level at or just above the Fermi level, which closes any real gap or makes it far too narrow.", "The magnetic order is undecided, since the lowest states are too close to rank with confidence.", "The band gap is direct, at Γ. Both edges of the gap belong to the majority spin."]}, "run_times": {"relaxation_and_ground_state": ["r²SCAN single point, 2 runs (18 atoms, 36 k-points, spin-polarised): 32 to 39 s each on 4 vCPUs (AMD EPYC).", "r²SCAN single point, 18 runs (spin-polarised): from 10 s (18 atoms, 80 k-points, light settings) to 76 s (36 atoms, 72 k-points) on 16 vCPUs (AMD EPYC), summing to 8.8 min.", "r²SCAN relaxation, 3 runs (18 atoms, spin-polarised): from 21 s (36 k-points, 5 steps) to 49 s (72 k-points, 8 steps) on 16 vCPUs (AMD EPYC), summing to 1.8 min.", "r²SCAN single point with band energies, 3 runs (18 atoms, spin-polarised): from 15 s (48 k-points, bands at 16 k-points) to 87 s (144 k-points, bands at 160 k-points) on 16 vCPUs (AMD EPYC), summing to 2.2 min.", "r²SCAN+SOC single point with band energies, 2 runs (18 atoms, 48 k-points): 9.5 min (bands at 16 k-points) and 21 min (with a search for the band edges over many further k-points) on 16 vCPUs (AMD EPYC).", "Together these used 11 vCPU-hours."]}}